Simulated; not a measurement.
{"formula": "YMoN3", "space_group": "Pmc2_1", "property": "effective masses", "method": {"name": "r²SCAN without spin–orbit coupling or phonons, as the bare bands' conductivity masses, averaged over each edge's carriers at 300 K", "program": "The DFT code and BoltzTraP2 26.3.1", "known_error": "In our tests against HSE06 with spin–orbit coupling, r²SCAN's mean masses were 8% off for the electrons of 12 semiconductors and 13% off for the holes of nine, which were mostly too light."}, "notes": ["A carrier's mass is the harmonic mean over directions.", "The distance to the next band is the least at one k-point, among the states within 0.1 eV of the edge.", "Coordinates of k are in the reciprocal axes of the conventional cell.", "The remaining notes are on the crystal's structure and ground state.", "The gap in r²SCAN is typically 20 to 30% too narrow, by our tests."], "values": {"electron_mass_mₑ": 1.3, "electron_masses_by_direction_mₑ": {"along a": 1.1, "along c": 1.3, "along b": 1.4}, "electron_density_of_states_mass_mₑ": 1.6, "effective_density_of_conduction_states_at_300_K_per_cm3": 5.2e+19, "conduction_bottom_at": "zone-boundary point k = (0.5, 0.5, 0)", "distance_to_the_next_conduction_band_eV": 0.76, "hole_mass_mₑ": 1.2, "hole_masses_by_direction_mₑ": {"along c": 0.84, "along b": 1.1, "along a": 2.3}, "hole_density_of_states_mass_mₑ": 1.3, "effective_density_of_valence_states_at_300_K_per_cm3": 3.7e+19, "valence_top_at": "zone-boundary point k = (0, 0.5, 0)", "distance_to_the_next_valence_band_eV": 0.77}, "structure": {"cell": {"a": 3.534, "b": 5.966, "c": 6.175}, "sites": [["Y", "2a", 0, 0.1539, 0], ["Mo", "2b", 0.5, 0.3072, 0.4731], ["N", "2a", 0, 0.2268, 0.3678], ["N", "2b", 0.5, 0.1079, 0.7008], ["N", "2b", 0.5, 0.4169, 0.0822]], "relaxed_in": "r²SCAN", "starting_structure": "a calculated one from the Alexandria database"}, "ground_state": {"method": "r²SCAN", "program": "dft", "energy_above_hull_meV_per_atom": 34, "magnetic_order": "none"}, "notes_on_the_results": {"notes": ["The remaining notes are on the crystal's structure and ground state.", "The crystal lies 34 meV per atom above another structure of this formula, one from the Materials Project in space group C2/c."]}, "run_times": {"this_property": ["r²SCAN single point with band energies, 2 runs (10 atoms, 72 k-points): 7 s (bands at 1 k-point) and 22 s (bands at 81 k-points) on 4 vCPUs (AMD EPYC).", "r²SCAN single point with band energies, 4 runs (10 atoms, 72 k-points): from 10 s (bands at 320 k-points) to 13 s (bands at 251 k-points) on 16 vCPUs (AMD EPYC), summing to 46 s.", "BoltzTraP2, band interpolation and Boltzmann transport (10 atoms, 3 bands, 575 irreducible k-points): 7 s on 4 vCPUs (AMD EPYC).", "Together these used 15 vCPU-minutes."]}}